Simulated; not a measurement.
{"formula": "K2CaCeSe4", "space_group": "P2/m", "property": "orbital make-up of the electronic states", "method": {"name": "r²SCAN+rVV10, with Löwdin's projections of the states", "program": "our DFT code", "known_error": "In our tests on 61 crystals, our DFT code and VASP agreed within 0.05 eV on a centre and 1 point on a share nine times in ten, but another choice of orbitals often changes a share by 10 to 60% of itself, and typically moves a centre by 0.1 eV, or by 0.3 for an early metal's d and 0.7 for a metal's p."}, "notes": ["Our DFT code projects the states on free atoms' orbitals, made orthogonal by Löwdin's method, and our own script averages over energy, so counts and shares are approximate.", "A shell's centre is the mean energy of the middle 80% of its filled states, over all its element's atoms, and its marks are the means around their 10% and 90% points. Its count includes its share of the bonds, so a formally empty shell has one too.", "Energies are from the valence-band top, and states are counted down to −12 eV, or −17 for K 3p, Ce 5d and Se 4p. A shell may have gaps between its marks, so its centre is a mean and needn't be a level. Weight in a distant band can pull a mark far out, and the centre too.", "The shares of the highest filled and the lowest empty state are means over any states that are degenerate with them. Those within 0.3 eV can differ, since a flatter band nearby can outweigh that state.", "The rest of the states lies in shells that aren't named, such as most elements' outer s, or in no orbital, as between the atoms. Most metals' empty p shells aren't projected on, so their neighbours' counts and shares take in part of that weight.", "The empty d shell of Ca is projected on for the shares, and not for the counts.", "The d shells of Ca and Ce are wide enough to take in part of the neighbours' states, so their weight in the filled states can be too high.", "These states are calculated without spin–orbit coupling, which would split Ce 4f and Se 4p.", "The remaining notes are on the crystal's structure and ground state.", "r²SCAN leaves the 4f electron of trivalent Ce at the Fermi level, which can make an insulator a metal. A partly filled 4f shell has several states in r²SCAN, and a calculation can end in one that is up to 0.1 eV per atom above the lowest."], "caution": "The crystal's structure or ground state is in some doubt; see the notes after the results.", "structure": {"cell": {"a": 7.332, "b": 4.297, "c": 7.902, "beta": 108.08}, "sites": [["K", "1a", 0, 0, 0], ["K", "1e", 0.5, 0.5, 0], ["Ca", "1f", 0, 0.5, 0.5], ["Ce", "1g", 0.5, 0, 0.5], ["Se", "2m", 0.249, 0, 0.7081], ["Se", "2n", 0.2724, 0.5, 0.2915]], "relaxed_in": "r²SCAN+rVV10", "starting_structure": "a calculated one from the Alexandria database"}, "values": {"filled_shells": {"K 3p": {"electrons_per_atom": 6.0, "centre_eV": -12.91, "lower_mark_eV": -13.2, "upper_mark_eV": -12.5}, "Ce 5d": {"electrons_per_atom": 2.1, "centre_eV": null, "lower_mark_eV": null, "upper_mark_eV": -1.0}, "Ce 4f": {"electrons_per_atom": 1.0, "centre_eV": -0.62, "lower_mark_eV": -1.3, "upper_mark_eV": -0.2}, "Se 4p": {"electrons_per_atom": 4.9, "centre_eV": -1.18, "lower_mark_eV": -2.2, "upper_mark_eV": -0.4}}, "shares_within_0.3_eV_of_the_valence_band_top_percent": {"Se 4p": 84, "Ce 4f": 11, "Ca 3d": 1, "Ce 5d": 1, "the rest": 2}, "shares_within_0.3_eV_of_the_conduction_band_bottom_percent": {"Ce 4f": 97, "Se 4p": 2}, "shares_of_the_highest_filled_state_percent": {"Se 4p": 97, "Ce 5d": 1, "the rest": 3}, "shares_of_the_lowest_empty_state_percent": {"Ce 4f": 99, "the rest": 1}}, "ground_state": {"method": "r²SCAN+rVV10", "program": "our DFT code", "energy_above_hull_meV_per_atom": 6, "magnetic_order": "none"}, "notes_on_the_results": {"notes": ["Part of Ce 5d lies far down, among the s bands, which pull its lower mark down to −10.9 eV, and can pull its centre too, which comes out at −2.64 eV, so neither is given as a value.", "The highest energy at which K 3p holds most of the states is −12.59 eV, and the next band begins 0.70 eV above that.", "The remaining notes are on the crystal's structure and ground state.", "At its size, the gap in r²SCAN+rVV10 is typically 20 to 40% too narrow, by our tests, and can be under half the real one.", "Its Ce comes out tetravalent, with no moment, which is doubtful in a compound without N, O, F or Cl: in our tests Ce was trivalent in all 30 such compounds that had a gap and a measured structure, though most of their formulas ask for that. So the real crystal, if it exists, may have moments on Ce, and then a narrower gap or none, whatever the method's usual error."]}, "run_times": {"this_property": ["Our DFT code, r²SCAN+rVV10 single point with density of states, 2 runs (8 atoms, 140 k-points, 832-point k-mesh for the density of states): 27 to 32 s each on 16 vCPUs (AMD EPYC).", "Of these, the runs added for the analysis of the shells (methods run: r²SCAN+rVV10) used 7.2 vCPU-minutes.", "Of these, the runs added for the analysis of the band edges (methods run: r²SCAN+rVV10) used 8.5 vCPU-minutes.", "A calculation may also rest on runs that weren't added for it."]}}